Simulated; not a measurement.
{"formula": "K2Hg2TeO6", "space_group": "C2/m", "property": "spin–orbit splittings at the band edges", "method": {"name": "r²SCAN with spin–orbit coupling", "program": "dft", "known_error": "In our tests on 11 semiconductors with no atom heavier than tellurium, r²SCAN's split-off energies were typically 5% under the measured ones (in Carrier and Wei, arXiv:cond-mat/0403409), while its gaps are usually too narrow, and its spin splittings have had only one test against measurement (Sakano et al., arXiv:1205.3005)."}, "notes": ["The bands, and so the gap, were made self-consistent with spin–orbit coupling, with no atom moved.", "The crystal has an inversion, which with time reversal keeps every level twofold, so no band's spins are split."], "values": {"r²SCAN_gap_without_the_coupling_eV": 1.02, "r²SCAN_gap_with_the_coupling_eV": 1.0, "valence_top_at": "Γ", "conduction_bottom_at": "Γ", "valence_spin_splitting_meV": 0, "valence_spin_splitting_coefficient_α_eV_Å": 0, "conduction_spin_splitting_meV": 0, "conduction_spin_splitting_coefficient_α_eV_Å": 0}, "structure": {"cell": {"a": 6.073, "b": 9.793, "c": 6.583, "beta": 112.28}, "sites": [["K", "4g", 0, 0.1831, 0], ["Hg", "4h", 0, 0.334, 0.5], ["Te", "2c", 0, 0, 0.5], ["O", "4i", 0.2134, 0, 0.3356], ["O", "8j", 0.1936, 0.1415, 0.6934]], "relaxed_in": "r²SCAN", "starting_structure": "a calculated one from the Alexandria database"}, "ground_state": {"method": "r²SCAN", "program": "dft", "energy_above_hull_meV_per_atom": 37, "magnetic_order": "none"}, "notes_on_the_results": {"notes": ["Without the coupling, neither edge is a threefold level that lies clear of the other bands, so no split-off energy is given.", "The remaining notes are on the crystal's structure and ground state.", "At its size, the gap in r²SCAN is typically 20 to 40% too narrow, by our tests, and can be under half the real one."]}, "run_times": {"this_property": ["r²SCAN+SOC single point with band energies (11 atoms, 63 k-points, with a search for the band edges over many further k-points): 30 s on 16 vCPUs (Intel Xeon)."]}}